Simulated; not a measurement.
{"formula": "MoAt3", "space_group": "P6_3/mcm", "property": "band gap", "method": {"name": "HSE06, without phonons or spin–orbit coupling", "program": "dft", "known_error": "In our one test on a magnet of a 4d or 5d metal HSE06's gap was about 2 eV wider than the measured one, and in 44 magnetic insulators of 3d metals it missed by 0.7 eV on average."}, "notes": ["Whether the gap is direct is judged in the zone of the magnetic cell, which is twice as large as the crystal's primitive cell and folds its bands.", "Spin–orbit coupling, which is left out, may change this gap.", "The remaining notes are on the crystal's structure and ground state.", "Nearly all the compounds of At from which the hull is built are copies of like elements' compounds, so a missing competing phase is likelier than usual.", "Spin–orbit coupling, left out unless a result names it, is strong in At. In our r²SCAN tests it raised four astatides' formation energies by 0.2 eV per At atom, lowered KAtF₄'s by as much, and narrowed the astatides' gaps by up to 0.9 eV.", "r²SCAN+rVV10 can choose the wrong magnetic order, or give one to a crystal that really has none."], "caution": "The crystal's structure or ground state is in some doubt; see the notes after the results.", "structure": {"cell": {"a": 7.31, "c": 6.687}, "sites": [["Mo", "2b", 0, 0, 0], ["At", "6g", 0.3229, 0, 0.25]], "relaxed_in": "r²SCAN+rVV10", "starting_structure": "a guess, made by putting other elements into another crystal's structure, with its cell estimated from like compounds, by learned potentials and a fit to DFT's volumes"}, "values": {"band_gap_eV": 2.13, "gap_type": "direct", "least_direct_gap_eV": 2.13, "band_gap_with_spin_orbit_eV": null}, "ground_state": {"method": "r²SCAN+rVV10", "program": "dft", "energy_above_hull_meV_per_atom": 33, "band_gap_eV": 1.52, "band_gap_with_spin_orbit_eV": 0.74, "magnetic_order": "antiferromagnetic"}, "notes_on_the_results": {"notes": ["HSE06 with spin–orbit coupling isn't set up here for magnets. The change that the coupling makes in r²SCAN+rVV10 would leave a gap of 1.35 eV, but what it does to this partly filled shell there needn't hold in HSE06.", "The remaining notes are on the crystal's structure and ground state.", "The ground state's band edges weren't searched for again with spin–orbit coupling, so its gap with that may be too wide."]}, "run_times": {"this_property": ["HSE06 single point with band energies (16 atoms, 18 k-points, bands at 7 k-points, spin-polarised): 2.1 min on 32 vCPUs (AMD EPYC)."]}}